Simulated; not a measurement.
{"formula": "In", "space_group": "Im-3m", "property": "plasma frequency and Fermi velocity", "method": {"name": "r²SCAN", "program": "The DFT code and BoltzTraP2 26.3.1", "known_error": "In our tests on 28 metals, its plasma frequencies missed the measured ones by 13% in the median and were mostly too high, most of all in the magnets Fe and FeSn, at 1.7 and 2.6 times the measured."}, "notes": ["BoltzTraP2 interpolated the bands from 256 irreducible k-points. The sums over the Fermi surface are at 300 K, without spin–orbit coupling. The plasma frequency is Drude's, unscreened. All electrons are taken to have one mean free path λ, which isn't calculated. Correlations that make electrons heavier are left out."], "caution": "The crystal's structure or ground state is in some doubt; see the notes after the results.", "values": {"plasma_frequency_eV": 10.73, "rms_fermi_velocity_1e5_m_per_s": 16.3, "resistivity_times_mean_free_path_1e-16_ohm_m2": 7.06}, "measured": ["Measured on In (I4/mmm): plasma energy 10.9 eV (unrestricted Drude plus two-Lorentz fit)."], "structure": {"cell": {"a": 3.763}, "sites": [["In", "2a", 0, 0, 0]], "relaxed_in": "r²SCAN", "starting_structure": "a calculated one from the Open Quantum Materials Database"}, "ground_state": {"method": "r²SCAN", "program": "dft", "energy_above_hull_meV_per_atom": 24, "magnetic_order": "none"}, "notes_on_the_results": {"notes": ["On their own k-mesh, these sums have 0.44 states per eV and atom at the Fermi level.", "The remaining notes are on the crystal's structure and ground state.", "Another structure of this formula, a measured one (COD 2100456) in space group I4/mmm, lies 24 meV per atom below the crystal."]}, "run_times": {"this_property": ["r²SCAN single point with band energies, 3 runs (1 atom, 12×12×12 k-mesh): from 5 s (bands at 104 k-points) to 6 s (bands at 320 k-points) on 4 vCPUs (AMD EPYC), summing to 16 s.", "BoltzTraP2, band interpolation and Boltzmann transport, 2 runs (1 atom): 10 s (3 bands, 104 irreducible k-points) and 12 s (4 bands, 256 irreducible k-points) on 4 vCPUs (AMD EPYC).", "Together these used 2.5 vCPU-minutes."]}}